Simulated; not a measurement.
{"formula": "HfZrO4", "space_group": "Cmmm", "property": "point defect", "of": {"defect": "W on Zr's site"}, "method": {"name": "HSE06 supercell at one k-point, with the atoms relaxed from where r²SCAN left them after a search in PBEsol, and corrected for its size, with r²SCAN's changes of energy in a larger supercell of 144 atoms", "program": "VASP 6.6.1, with our DFT code for the band gap and the permittivities, and pydefect 0.10.1 for the correction", "known_error": "Twelve levels of V to Ni in five semiconductors, none an oxide or halide, lay 0.2 eV too near the valence band on average and up to 0.75; those tests had no larger supercell, no relaxation in the hybrid and no 4d or 5d guest. This method failed a later check on impurities of many sorts, though it would have passed without the cases in Ge. It missed 11 of 52 measured levels, and we allowed at most a fifth. With each missed one put at a band edge, it was off by 17% of the gap on average, and a guess of mid-gap by 24%. That leaves out 54 more, which it hadn't settled or hadn't been run for. Of the 33 in hosts other than Ge it missed 2, and was off by 9%, against that guess's 24%."}, "notes": ["Charges from +2 to −2 were calculated, in a supercell of 72 atoms whose images lie 9.7 Å apart. There, at one mean-value k-point, away from Γ, VASP relaxed 24 defect structures with PBEsol, and then, with r²SCAN, the best at each charge that the defect held. A relaxation stops, often at its first step in the second functional, once it is predicted to gain under 4 meV more in the first or 8 meV in the second, and that gain is counted. One that runs out of steps may have up to 50 meV left. The size correction (after Kumagai and Oba) uses a static permittivity of 27 to 32 by axis.", "Each charge's spin was chosen at a k-point that splits degenerate levels, and in PBEsol unless another came close there, so a higher one may be the true one. Only the nearest neighbours are listed, so longer bonds may be left out.", "Spin–orbit coupling is left out, though it is strong in the 5d shell of W, so any level or spin that involves that shell is less sure.", "The remaining notes are on the crystal's structure and ground state.", "The gap in r²SCAN is typically 20 to 30% too narrow, by our tests."], "caution": "Some of these results are doubtful; see the notes after them.", "structure": {"cell": {"a": 6.856, "b": 6.871, "c": 3.238}, "sites": [["Hf", "2a", 0, 0, 0], ["Zr", "2c", 0.5, 0, 0.5], ["O", "4g", 0.3043, 0, 0], ["O", "4j", 0, 0.1935, 0.5]], "relaxed_in": "r²SCAN", "starting_structure": "a calculated one from the Materials Project"}, "values": {"host_band_gap_eV": 5.31, "stable_charges": null, "transition_levels": [{"charges": "+2/+1", "above_valence_band_eV": 2.86, "below_conduction_band_eV": 2.45}, {"charges": "+1/0", "above_valence_band_eV": 3.45, "below_conduction_band_eV": 1.86}, {"charges": "0/-1", "above_valence_band_eV": 3.99, "below_conduction_band_eV": 1.32}, {"charges": "-1/-2", "above_valence_band_eV": null, "below_conduction_band_eV": null}], "capture_of_a_carrier": {"charge_before": 1, "captures": "hole", "zero_phonon_line_eV": 2.86, "relaxation_energy_eV": 1.12, "mean_phonon_energy_meV": 80, "huang_rhys_factor": 14.0, "classical_barrier_to_nonradiative_capture_eV": 0.67, "emission_peak_if_radiative_eV": 1.74, "emission_width_at_300_K_eV": 0.74}}, "ground_state": {"method": "r²SCAN", "program": "our DFT code", "energy_above_hull_meV_per_atom": 52, "magnetic_order": "none"}, "notes_on_the_results": {"notes": ["VASP then relaxed the perfect cell and five of the defect's structures in HSE06, on the same lattice. The perfect cell's atoms moved by up to 0.01 Å, which gained 0.01 eV, and the defect's structures were given the same moves beforehand. The valence-band top is the perfect cell's highest level, moved by r²SCAN's step from its k-point to the true top. The gap of 5.31 eV is HSE06's by our DFT code on r²SCAN's structure, plus the 0.01 eV by which relaxing widened it at the cell's k-point. These values leave out spin–orbit coupling, which hardly changes the ground state's gap.", "The study in r²SCAN has these doubts. At a charge of −2, but for the move of the conduction-band bottom to HSE06's, electrons are bound hardly more deeply than in the perfect crystal, if at all, and may lie on the host. So that charge isn't counted. Whether a charge more negative than −1 is stable isn't known, since that turns on an energy that this method can't give. The hybrid started only from its structures, so a level beside a charge of −2 isn't settled here either.", "With r²SCAN, VASP also relaxed the states that are stable or nearly so in a larger supercell, of 144 atoms whose images lie 13.7 Å apart, and corrected them likewise. That changed their energies by +0.06 eV at +2, 0.00 eV at +1, −0.02 eV at 0, −0.02 eV at −1 and −0.20 eV at −2. HSE06 wasn't run in that cell, and its energies at those charges are given the same changes. A still larger cell might move a level by up to as much again, either way.", "As the Fermi level rises through the gap, the defect's charge seems to go from +2 to +1, then 0, then −1, then −2. (+2/+1) lies 2.86 eV above the valence-band top and 2.45 eV below the conduction-band bottom. (+1/0) lies 3.45 eV above the valence-band top and 1.86 eV below the conduction-band bottom. (0/−1) lies 3.99 eV above the valence-band top and 1.32 eV below the conduction-band bottom. (−1/−2) isn't settled, and came out 5.26 eV above the valence-band top and 0.05 eV below the conduction-band bottom.", "Counting from the valence-band top, the study from r²SCAN's energies, in HSE06's gap of 5.30 eV on r²SCAN's structure, has (+2/+1) at 3.04 eV; (+1/0) at 3.54 eV; (0/−1) at 3.99 eV; (−1/−2) at 5.09 eV. Not all of that study's levels are settled.", "At a charge of +2, it has 6 O at 1.92 to 1.96 Å, where Zr had 6 O at 2.10 Å. At a charge of +1, with one unpaired electron and 84% of the atoms' spin on one W, it has 6 O at 1.94 to 2.02 Å, where Zr had 6 O at 2.10 Å. At a charge of 0, with two unpaired electrons and 90% of the atoms' spin on one W, it has 6 O at 2.03 to 2.11 Å, where Zr had 6 O at 2.10 Å. At a charge of −1, with three unpaired electrons and 91% of the atoms' spin on one W, it has 6 O at 2.13 Å, where Zr had 6 O at 2.10 Å. At a charge of −2, with two unpaired electrons and 83% of the atoms' spin on one W, it has 6 O at 2.08 to 2.23 Å, where Zr had 6 O at 2.10 Å.", "The defect's own relaxation in HSE06 gained 0.01 eV at +2, 0.01 eV at +1, 0.00 eV at 0, 0.01 eV at −1 and 0.04 eV at −2.", "At a charge of +1 the defect can capture a hole from the valence-band top, which frees 2.86 eV. The atoms then move, by 1.6 amu^½ Å in mass-weighted distance, and give 1.12 eV to phonons, so the emission peaks at 1.74 eV. Of that relaxation, 0.42 eV is the correction for the cell's size, mostly for the ions' polarisation beyond it. The motion and its forces are only those within the cell. By the forces that set off that motion, the phonons' mean energy is 80 meV, and so the Huang–Rhys factor is 14. That makes the band 0.70 eV wide at half its height in the cold, and 0.74 eV at 300 K. The two states' parabolas cross 0.67 eV up, which is the classical barrier to capture without light. Any error in HSE06's gap passes into these energies. Stiff modes rule the phonons' mean energy, so the Huang–Rhys factor is a lower bound. This isn't the light of a transition within W's own d or f shells, which wasn't calculated. In our one test, HSE06 put the emission of C in GaN 0.6 eV too low.", "Where W has a partly filled d or f shell, its levels are less sure, since its starting structures and spins come from semilocal functionals, and a hybrid too can misplace such a shell. That near the conduction-band bottom, and at so high a charge, (−1/−2) may not lie in the gap at all, given the error of the correction for the cell's size.", "HSE06 often makes so wide a gap too narrow, by a few tenths of an eV or, in the widest, by over 2 eV, so levels may lie further from one edge or both than is given, and one just inside the true gap may be missed.", "This defect has no settled list of stable charges in HSE06 or DD-RSH-CAM, so the functionals aren't compared on those, or on whether it has donor or acceptor levels. Of the levels that can be compared, (+1/0) differs most: r²SCAN, HSE06 and DD-RSH-CAM put it 67%, 65% and 60% of the way up their gaps, and differ by 7% of the gap. Levels that aren't settled in HSE06 or DD-RSH-CAM are left out of this comparison, and the functionals may differ more on those. These results aren't independent: each hybrid starts from r²SCAN's structures and spins and tries no other charge, and r²SCAN takes HSE06's band edges.", "Across a series of dopants on Zr's site in this crystal, r²SCAN, HSE06 and DD-RSH-CAM agree on the trend of the levels that all three give as values. Among 10 dopants, 11 pairs of those levels have the same charges and lie at least 5% of the gap apart in some functional, and all three put 11 of these pairs in the same order. That leaves out any level that one of them doesn't settle, on which they may agree less. On whether a dopant can turn positive, negative, both or neither anywhere in the gap, they agree for 6 of the 8 whose stable charges all three give.", "The remaining notes are on the crystal's structure and ground state.", "Another structure of this formula, one from the Materials Project in space group I4_1md, lies 15 meV per atom below the crystal."]}, "run_times": {"this_property": ["Our DFT code, r²SCAN single point (6 atoms, 128 k-points): 6 s on 4 vCPUs (AMD EPYC).", "Our DFT code, HSE06 single point (6 atoms, 64 k-points): 6 s on 16 vCPUs (AMD EPYC).", "Our DFT code, r²SCAN single point with band energies (6 atoms, 216 k-points, bands at 4 k-points): 4 s on 4 vCPUs (AMD EPYC).", "Our DFT code, r²SCAN DFPT Γ-point phonons, permittivity and Born charges with their ground state (6 atoms, 128 k-points, further k-points of its own for the field's response): 28 s on 4 vCPUs (AMD EPYC).", "pydefect, finite-size charge corrections, 31 runs: 2 to 4 s each on 4 vCPUs, summing to 84 s.", "Its runs, timed or not, include those on the perfect crystal, and the semilocal search for the defect's structures."]}}